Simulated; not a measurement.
{"material": "amorphous Ti₀.₆Si₀.₄O₁.₇₁N₀.₁₉ on 4H-SiC", "family": "amorphous insulators on GaN and silicon carbide", "design": {"channel": "4H-SiC", "host": "Ti", "guest": "Si", "share": 0.4, "nitrogen": 0.1}, "what": "one periodic stack of amorphous Ti₀.₆Si₀.₄O₁.₇₁N₀.₁₉ and 4H-SiC(0001), with two interfaces", "formula": "Ti21C120H24N8O70Si134", "method": "Quenched from the melt with the learned potential PET-MAD, and partly relaxed in r²SCAN with the channel's inner planes held. The barriers use this stack's line-up, HSE06 edges for the channel, and dielectric-dependent PBE0 edges for the vibrating glass. The channel is two mirrored halves, whose backs are capped with hydrogen and face each other across a gap.", "check_against_measurements": {"summary": "Barriers for holes were compared with 18 photoemission values from three groups, mostly of simple oxides on GaN. A change of insulator within one group's values was 0.63 eV off, against 1.03 eV for predicting no change, but among the metal oxides alone it was hardly better than predicting no change. Barriers for electrons failed the same check (1.6 eV off, no better than no change), and oxynitrides, the interface's own dipole and the other properties are unchecked.", "properties": {"barrier for holes": {"bar": "missed, with an error in a change of 0.63 eV, where 0.5 was allowed and predicting no change gives 1.03", "least_change_taken_as_resolved": "0.65 eV"}}, "failed": {"barrier for electrons": "an error in a change of 1.63 eV, against a bar of 0.50 and 1.60 for predicting no change"}}, "known_limit": "Against 12 measured cases on GaN and SiC, ten of this method's conduction edges were within about 0.8 eV, as often high as low. MgO's was about 3 eV too low, and that of an oxide of Al and Ti 1.5 eV too high. So a change in the barrier for electrons between insulators was no better than predicting none.", "caveats": ["By our own rule, a cell is partly crystallised if its cations' strongest Bragg peak is over half a perfect crystal's. Glassy ones have 0.15 to 0.4 of it, and some lie between.", "The hybrid's gaps of these glasses can miss those of real films by about 2 eV either way. Silica's is 9.9 eV against a measured 8.9 (Afanas'ev and Stesmans, 2000), and MgO's barriers on GaN are 2.3 eV for holes and 0.1 for electrons, against a measured 1.2 and 2.8 (Supardan and colleagues, 2019)."], "quench_ps": 13.8, "partly_crystallised": false, "strongest_bragg_peak_of_the_cations": 0.226, "barriers_ev": {"electrons": 0.344, "holes": 1.761}, "r2scan_gap_at_one_k_point_ev": 2.125, "largest_force_left_ev_angstrom": 0.107, "structure_from_learned_potential": {"lattice_angstrom": [[9.228, 5.328, 0.0], [-9.228, 5.328, 0.0], [0.0, 0.0, 44.651]], "sites_fractional": [["Si", 0.9948, 0.4954, 0.6142], ["Si", 0.1662, 0.8375, 0.6146], ["Si", 0.0035, 0.0025, 0.6131], ["Si", 0.1609, 0.3287, 0.6148], ["Si", 0.3342, 0.669, 0.615], ["Si", 0.3375, 0.1749, 0.6132], ["Si", 0.5013, 0.5095, 0.6159], ["Si", 0.6675, 0.8384, 0.6123], ["Si", 0.496, 0.9992, 0.6132], ["Si", 0.6661, 0.3348, 0.6133], ["Si", 0.8361, 0.6721, 0.6152], ["Si", 0.8311, 0.1648, 0.6115], ["C", 0.1649, 0.6671, 0.6019], ["C", 0.3322, 0.0036, 0.5999], ["C", 0.1682, 0.1687, 0.5994], ["C", 0.3297, 0.4989, 0.6014], ["C", 0.4983, 0.8343, 0.5991], ["C", 0.5032, 0.3417, 0.6004], ["C", 0.6685, 0.6705, 0.6004], ["C", 0.8362, 0.0014, 0.5989], ["C", 0.6638, 0.1664, 0.5991], ["C", 0.8327, 0.5029, 0.6003], ["C", 0.0007, 0.8357, 0.5996], ["C", 0.999, 0.3327, 0.5992], ["Si", 0.1662, 0.6666, 0.5582], ["Si", 0.3328, 0.0005, 0.5574], ["Si", 0.1669, 0.1671, 0.5572], ["Si", 0.3325, 0.4995, 0.5582], ["Si", 0.4994, 0.8332, 0.5572], ["Si", 0.5008, 0.3355, 0.5577], ["Si", 0.6669, 0.6668, 0.5578], ["Si", 0.834, 0.0, 0.5568], ["Si", 0.6659, 0.1665, 0.557], ["Si", 0.8332, 0.5007, 0.5577], ["Si", 1.0, 0.8336, 0.5574], ["Si", 0.0003, 0.3335, 0.5571], ["C", 0.1667, 0.5, 0.5434], ["C", 0.3333, 0.8333, 0.5434], ["C", 0.1667, 1.0, 0.5434], ["C", 0.3333, 0.3333, 0.5434], ["C", 0.5, 0.6667, 0.5434], ["C", 0.5, 0.1667, 0.5434], ["C", 0.6667, 0.5, 0.5434], ["C", 0.8333, 0.8333, 0.5434], ["C", 0.6667, 1.0, 0.5434], ["C", 0.8333, 0.3333, 0.5434], ["C", 0.0, 0.6667, 0.5434], ["C", 0.0, 0.1667, 0.5434], ["Si", 0.1667, 0.5, 0.501], ["Si", 0.3333, 0.8333, 0.501], ["Si", 0.1667, 1.0, 0.501], ["Si", 0.3333, 0.3333, 0.501], ["Si", 0.5, 0.6667, 0.501], ["Si", 0.5, 0.1667, 0.501], ["Si", 0.6667, 0.5, 0.501], ["Si", 0.8333, 0.8333, 0.501], ["Si", 0.6667, 1.0, 0.501], ["Si", 0.8333, 0.3333, 0.501], ["Si", 0.0, 0.6667, 0.501], ["Si", 0.0, 0.1667, 0.501], ["C", 0.1667, 0.6667, 0.4868], ["C", 0.3333, 0.0, 0.4868], ["C", 0.1667, 0.1667, 0.4868], ["C", 0.3333, 0.5, 0.4868], ["C", 0.5, 0.8333, 0.4868], ["C", 0.5, 0.3333, 0.4868], ["C", 0.6667, 0.6667, 0.4868], ["C", 0.8333, 0.0, 0.4868], ["C", 0.6667, 0.1667, 0.4868], ["C", 0.8333, 0.5, 0.4868], ["C", 0.0, 0.8333, 0.4868], ["C", 0.0, 0.3333, 0.4868], ["Si", 0.1667, 0.6667, 0.4446], ["Si", 0.3333, 0.0, 0.4446], ["Si", 0.1667, 0.1667, 0.4446], ["Si", 0.3333, 0.5, 0.4446], ["Si", 0.5, 0.8333, 0.4446], ["Si", 0.5, 0.3333, 0.4446], ["Si", 0.6667, 0.6667, 0.4446], ["Si", 0.8333, 0.0, 0.4446], ["Si", 0.6667, 0.1667, 0.4446], ["Si", 0.8333, 0.5, 0.4446], ["Si", 0.0, 0.8333, 0.4446], ["Si", 0.0, 0.3333, 0.4446], ["C", 1.0, 0.5, 0.4306], ["C", 0.1667, 0.8333, 0.4306], ["C", 0.0, 0.0, 0.4306], ["C", 0.1667, 0.3333, 0.4306], ["C", 0.3333, 0.6667, 0.4306], ["C", 0.3333, 0.1667, 0.4306], ["C", 0.5, 0.5, 0.4306], ["C", 0.6667, 0.8333, 0.4306], ["C", 0.5, 1.0, 0.4306], ["C", 0.6667, 0.3333, 0.4306], ["C", 0.8333, 0.6667, 0.4306], ["C", 0.8333, 0.1667, 0.4306], ["Si", 1.0, 0.5, 0.3882], ["Si", 0.1667, 0.8333, 0.3882], ["Si", 0.0, 0.0, 0.3882], ["Si", 0.1667, 0.3333, 0.3882], ["Si", 0.3333, 0.6667, 0.3882], ["Si", 0.3333, 0.1667, 0.3882], ["Si", 0.5, 0.5, 0.3882], ["Si", 0.6667, 0.8333, 0.3882], ["Si", 0.5, 1.0, 0.3882], ["Si", 0.6667, 0.3333, 0.3882], ["Si", 0.8333, 0.6667, 0.3882], ["Si", 0.8333, 0.1667, 0.3882], ["C", 0.1667, 0.6667, 0.3741], ["C", 0.3333, 0.0, 0.3741], ["C", 0.1667, 0.1667, 0.3741], ["C", 0.3333, 0.5, 0.3741], ["C", 0.5, 0.8333, 0.3741], ["C", 0.5, 0.3333, 0.3741], ["C", 0.6667, 0.6667, 0.3741], ["C", 0.8333, 0.0, 0.3741], ["C", 0.6667, 0.1667, 0.3741], ["C", 0.8333, 0.5, 0.3741], ["C", 0.0, 0.8333, 0.3741], ["C", 0.0, 0.3333, 0.3741], ["H", 0.1667, 0.6667, 0.3501], ["H", 0.3333, 0.0, 0.3501], ["H", 0.1667, 0.1667, 0.3501], ["H", 0.3333, 0.5, 0.3501], ["H", 0.5, 0.8333, 0.3501], ["H", 0.5, 0.3333, 0.3501], ["H", 0.6667, 0.6667, 0.3501], ["H", 0.8333, 0.0, 0.3501], ["H", 0.6667, 0.1667, 0.3501], ["H", 0.8333, 0.5, 0.3501], ["H", 0.0, 0.8333, 0.3501], ["H", 0.0, 0.3333, 0.3501], ["Si", 0.9969, 0.5057, 0.9987], ["Si", 0.1646, 0.84, 0.9996], ["Si", 0.9994, 0.0038, 0.0006], ["Si", 0.1735, 0.3462, 0.9979], ["Si", 0.3293, 0.6711, 0.001], ["Si", 0.3302, 0.1681, 0.0023], ["Si", 0.5005, 0.5021, 0.0025], ["Si", 0.6612, 0.8315, 0.9984], ["Si", 0.4986, 0.0034, 0.001], ["Si", 0.6646, 0.3335, 0.002], ["Si", 0.8315, 0.6669, 0.0003], ["Si", 0.829, 0.1669, 0.9986], ["C", 0.1628, 0.6714, 0.0136], ["C", 0.3319, 0.0013, 0.0147], ["C", 0.1649, 0.1738, 0.014], ["C", 0.3347, 0.5064, 0.0148], ["C", 0.4986, 0.8358, 0.0138], ["C", 0.4979, 0.3337, 0.0157], ["C", 0.6669, 0.6704, 0.014], ["C", 0.8295, 0.9999, 0.0124], ["C", 0.6663, 0.1678, 0.0147], ["C", 0.8313, 0.5009, 0.0146], ["C", 0.9979, 0.8357, 0.0143], ["C", 0.9996, 0.3365, 0.0112], ["Si", 0.1656, 0.6677, 0.0562], ["Si", 0.3329, 0.9997, 0.0568], ["Si", 0.1662, 0.1686, 0.0564], ["Si", 0.3331, 0.5007, 0.0567], ["Si", 0.5, 0.8336, 0.0563], ["Si", 0.4996, 0.3331, 0.0573], ["Si", 0.6671, 0.668, 0.0565], ["Si", 0.8324, 0.9997, 0.0558], ["Si", 0.6669, 0.1668, 0.0567], ["Si", 0.8334, 0.5003, 0.0566], ["Si", 0.9997, 0.8335, 0.0565], ["Si", 0.0, 0.3338, 0.0553], ["C", 0.1667, 0.5, 0.0704], ["C", 0.3333, 0.8333, 0.0704], ["C", 0.1667, 1.0, 0.0704], ["C", 0.3333, 0.3333, 0.0704], ["C", 0.5, 0.6667, 0.0704], ["C", 0.5, 0.1667, 0.0704], ["C", 0.6667, 0.5, 0.0704], ["C", 0.8333, 0.8333, 0.0704], ["C", 0.6667, 1.0, 0.0704], ["C", 0.8333, 0.3333, 0.0704], ["C", 0.0, 0.6667, 0.0704], ["C", 0.0, 0.1667, 0.0704], ["Si", 0.1667, 0.5, 0.1128], ["Si", 0.3333, 0.8333, 0.1128], ["Si", 0.1667, 1.0, 0.1128], ["Si", 0.3333, 0.3333, 0.1128], ["Si", 0.5, 0.6667, 0.1128], ["Si", 0.5, 0.1667, 0.1128], ["Si", 0.6667, 0.5, 0.1128], ["Si", 0.8333, 0.8333, 0.1128], ["Si", 0.6667, 1.0, 0.1128], ["Si", 0.8333, 0.3333, 0.1128], ["Si", 0.0, 0.6667, 0.1128], ["Si", 0.0, 0.1667, 0.1128], ["C", 0.1667, 0.6667, 0.1269], ["C", 0.3333, 0.0, 0.1269], ["C", 0.1667, 0.1667, 0.1269], ["C", 0.3333, 0.5, 0.1269], ["C", 0.5, 0.8333, 0.1269], ["C", 0.5, 0.3333, 0.1269], ["C", 0.6667, 0.6667, 0.1269], ["C", 0.8333, 0.0, 0.1269], ["C", 0.6667, 0.1667, 0.1269], ["C", 0.8333, 0.5, 0.1269], ["C", 0.0, 0.8333, 0.1269], ["C", 0.0, 0.3333, 0.1269], ["Si", 0.1667, 0.6667, 0.1692], ["Si", 0.3333, 0.0, 0.1692], ["Si", 0.1667, 0.1667, 0.1692], ["Si", 0.3333, 0.5, 0.1692], ["Si", 0.5, 0.8333, 0.1692], ["Si", 0.5, 0.3333, 0.1692], ["Si", 0.6667, 0.6667, 0.1692], ["Si", 0.8333, 0.0, 0.1692], ["Si", 0.6667, 0.1667, 0.1692], ["Si", 0.8333, 0.5, 0.1692], ["Si", 0.0, 0.8333, 0.1692], ["Si", 0.0, 0.3333, 0.1692], ["C", 1.0, 0.5, 0.1831], ["C", 0.1667, 0.8333, 0.1831], ["C", 0.0, 0.0, 0.1831], ["C", 0.1667, 0.3333, 0.1831], ["C", 0.3333, 0.6667, 0.1831], ["C", 0.3333, 0.1667, 0.1831], ["C", 0.5, 0.5, 0.1831], ["C", 0.6667, 0.8333, 0.1831], ["C", 0.5, 1.0, 0.1831], ["C", 0.6667, 0.3333, 0.1831], ["C", 0.8333, 0.6667, 0.1831], ["C", 0.8333, 0.1667, 0.1831], ["Si", 1.0, 0.5, 0.2256], ["Si", 0.1667, 0.8333, 0.2256], ["Si", 0.0, 0.0, 0.2256], ["Si", 0.1667, 0.3333, 0.2256], ["Si", 0.3333, 0.6667, 0.2256], ["Si", 0.3333, 0.1667, 0.2256], ["Si", 0.5, 0.5, 0.2256], ["Si", 0.6667, 0.8333, 0.2256], ["Si", 0.5, 1.0, 0.2256], ["Si", 0.6667, 0.3333, 0.2256], ["Si", 0.8333, 0.6667, 0.2256], ["Si", 0.8333, 0.1667, 0.2256], ["C", 0.1667, 0.6667, 0.2397], ["C", 0.3333, 0.0, 0.2397], ["C", 0.1667, 0.1667, 0.2397], ["C", 0.3333, 0.5, 0.2397], ["C", 0.5, 0.8333, 0.2397], ["C", 0.5, 0.3333, 0.2397], ["C", 0.6667, 0.6667, 0.2397], ["C", 0.8333, 0.0, 0.2397], ["C", 0.6667, 0.1667, 0.2397], ["C", 0.8333, 0.5, 0.2397], ["C", 0.0, 0.8333, 0.2397], ["C", 0.0, 0.3333, 0.2397], ["H", 0.1667, 0.6667, 0.2636], ["H", 0.3333, 0.0, 0.2636], ["H", 0.1667, 0.1667, 0.2636], ["H", 0.3333, 0.5, 0.2636], ["H", 0.5, 0.8333, 0.2636], ["H", 0.5, 0.3333, 0.2636], ["H", 0.6667, 0.6667, 0.2636], ["H", 0.8333, 0.0, 0.2636], ["H", 0.6667, 0.1667, 0.2636], ["H", 0.8333, 0.5, 0.2636], ["H", 0.0, 0.8333, 0.2636], ["H", 0.0, 0.3333, 0.2636], ["O", 0.0412, 0.9082, 0.7093], ["Ti", 0.9501, 0.8746, 0.8056], ["O", 0.8397, 0.3795, 0.7068], ["Ti", 0.4768, 0.6641, 0.6779], ["O", 0.9183, 0.9767, 0.8846], ["Si", 0.4821, 0.009, 0.6852], ["O", 0.7534, 0.6291, 0.8615], ["O", 0.6567, 0.0906, 0.6926], ["O", 0.7812, 0.4466, 0.911], ["O", 0.9935, 0.5238, 0.9623], ["O", 0.7829, 0.5932, 0.7187], ["O", 0.2135, 0.4731, 0.8477], ["Ti", 0.3932, 0.8652, 0.7462], ["O", 0.0108, 0.5321, 0.8078], ["O", 0.3499, 0.2012, 0.6491], ["O", 0.2226, 0.8249, 0.8134], ["Ti", 0.3262, 0.2468, 0.8434], ["Ti", 0.1161, 0.7016, 0.783], ["O", 0.4966, 0.3202, 0.9098], ["O", 0.2069, 0.1811, 0.696], ["O", 0.3137, 0.6686, 0.9645], ["O", 0.5292, 0.5686, 0.756], ["N", 0.3216, 0.1618, 0.9637], ["O", 0.5352, 0.8288, 0.7619], ["O", 0.9536, 0.7306, 0.7858], ["O", 0.037, 0.6547, 0.6996], ["O", 0.4384, 0.6039, 0.9248], ["O", 0.2528, 0.6666, 0.7609], ["Si", 0.6375, 0.316, 0.8958], ["O", 0.9414, 0.337, 0.8649], ["O", 0.5046, 0.5401, 0.6522], ["N", 0.0553, 0.0347, 0.7756], ["O", 0.3627, 0.561, 0.7084], ["O", 0.3368, 0.172, 0.7498], ["O", 0.3188, 0.0706, 0.849], ["Si", 0.3857, 0.5615, 0.84], ["O", 0.4605, 0.7102, 0.8601], ["O", 0.5064, 0.4904, 0.9662], ["O", 0.1619, 0.8482, 0.6512], ["Ti", 0.5916, 0.182, 0.8297], ["O", 0.4703, 0.1918, 0.8022], ["Si", 0.1664, 0.0169, 0.9494], ["Ti", 0.0139, 0.7864, 0.6785], ["O", 0.1787, 0.2233, 0.8701], ["O", 0.6419, 0.8157, 0.7015], ["O", 0.9639, 0.4556, 0.6501], ["O", 0.571, 0.8837, 0.9119], ["Ti", 0.3181, 0.5294, 0.7499], ["O", 0.4999, 0.0546, 0.7567], ["Ti", 0.1545, 0.0074, 0.7431], ["Ti", 0.9583, 0.3541, 0.8234], ["Ti", 0.1055, 0.3751, 0.8834], ["O", 0.4892, 0.3707, 0.6995], ["O", 0.1644, 0.8698, 0.9627], ["Ti", 0.7988, 0.4569, 0.7868], ["O", 0.8236, 0.1558, 0.6482], ["O", 0.8306, 0.6563, 0.9638], ["O", 0.6658, 0.8527, 0.6486], ["Si", 0.0686, 0.1079, 0.8958], ["O", 0.8012, 0.1488, 0.962], ["N", 0.617, 0.3273, 0.8583], ["N", 0.634, 0.3571, 0.757], ["O", 0.2459, 0.2488, 0.8098], ["Si", 0.9047, 0.5412, 0.7203], ["N", 0.0291, 0.8655, 0.845], ["O", 0.4062, 0.8619, 0.7052], ["N", 0.4617, 0.457, 0.8472], ["O", 0.174, 0.517, 0.9127], ["O", 0.648, 0.3238, 0.9654], ["Ti", 0.8839, 0.7871, 0.882], ["O", 0.4057, 0.0982, 0.6958], ["Si", 0.1195, 0.2159, 0.7846], ["O", 0.6696, 0.3224, 0.6503], ["O", 0.6449, 0.8242, 0.9613], ["Si", 0.2025, 0.8952, 0.845], ["Si", 0.3695, 0.2213, 0.6849], ["O", 0.2774, 0.8358, 0.8704], ["Ti", 0.5994, 0.4722, 0.7314], ["N", 0.7671, 0.2897, 0.8085], ["Si", 0.279, 0.5389, 0.9408], ["Ti", 0.6455, 0.0572, 0.9369], ["Ti", 0.5869, 0.7235, 0.7836], ["Si", 0.4839, 0.1941, 0.7656], ["O", 0.0397, 0.227, 0.9119], ["O", 0.2102, 0.8743, 0.7539], ["O", 0.949, 0.5359, 0.7545], ["Ti", 0.907, 0.5917, 0.9351], ["O", 0.2063, 0.3887, 0.9616], ["O", 0.7221, 0.7393, 0.9108], ["O", 0.1356, 0.2966, 0.6515], ["O", 0.0145, 0.0117, 0.6505], ["O", 0.1584, 0.0446, 0.9143], ["O", 0.9348, 0.107, 0.695], ["Si", 0.5973, 0.7499, 0.927], ["Ti", 0.7462, 0.9804, 0.682], ["O", 0.5054, 0.0078, 0.9639], ["O", 0.9853, 0.7367, 0.908], ["Ti", 0.8107, 0.3069, 0.6699], ["O", 0.5639, 0.012, 0.8476], ["N", 0.192, 0.3528, 0.7593], ["Ti", 0.4609, 0.8679, 0.873], ["O", 0.6258, 0.1644, 0.9077], ["O", 0.6923, 0.5118, 0.8098], ["O", 0.9968, 0.2265, 0.805], ["O", 0.7573, 0.8232, 0.8037], ["O", 0.0211, 0.0096, 0.9642], ["Si", 0.6338, 0.4894, 0.8442], ["O", 0.8566, 0.6908, 0.6516], ["Ti", 0.4898, 0.3266, 0.9495], ["O", 0.4786, 0.9885, 0.6494], ["O", 0.4197, 0.6205, 0.8054], ["O", 0.3518, 0.679, 0.6515], ["Si", 0.0737, 0.1538, 0.6736]]}, "structure_after_r2scan": {"lattice_angstrom": [[9.228, 5.328, 0.0], [-9.228, 5.328, 0.0], [0.0, 0.0, 44.651]], "sites_fractional": [["Si", 0.9958, 0.4933, 0.6138], ["Si", 0.167, 0.8347, 0.6142], ["Si", 0.004, 0.0005, 0.6128], ["Si", 0.1619, 0.3262, 0.6147], ["Si", 0.3352, 0.666, 0.615], ["Si", 0.3379, 0.171, 0.6128], ["Si", 0.5021, 0.5057, 0.6155], ["Si", 0.6672, 0.8359, 0.6125], ["Si", 0.4963, 0.9962, 0.6128], ["Si", 0.6667, 0.3319, 0.6132], ["Si", 0.8373, 0.6697, 0.6152], ["Si", 0.8321, 0.1624, 0.6113], ["C", 0.166, 0.6648, 0.6017], ["C", 0.3328, 0.0009, 0.5996], ["C", 0.1691, 0.1665, 0.5992], ["C", 0.3305, 0.4964, 0.6013], ["C", 0.4986, 0.8318, 0.599], ["C", 0.5035, 0.3386, 0.6002], ["C", 0.6693, 0.6685, 0.6005], ["C", 0.8362, 0.9988, 0.5989], ["C", 0.6644, 0.1639, 0.5991], ["C", 0.8331, 0.5007, 0.6001], ["C", 0.0014, 0.8337, 0.5996], ["C", 0.0, 0.3307, 0.599], ["Si", 0.1665, 0.6661, 0.5582], ["Si", 0.3328, 1.0, 0.5574], ["Si", 0.1671, 0.1667, 0.5572], ["Si", 0.3325, 0.499, 0.5582], ["Si", 0.4994, 0.8327, 0.5572], ["Si", 0.501, 0.3351, 0.5576], ["Si", 0.6673, 0.6666, 0.5579], ["Si", 0.8339, 0.9995, 0.5569], ["Si", 0.6658, 0.166, 0.5571], ["Si", 0.8331, 0.5004, 0.5577], ["Si", 0.0001, 0.8333, 0.5574], ["Si", 0.0005, 0.3331, 0.5572], ["C", 0.1667, 0.5, 0.5434], ["C", 0.3333, 0.8333, 0.5434], ["C", 0.1667, 1.0, 0.5434], ["C", 0.3333, 0.3333, 0.5434], ["C", 0.5, 0.6667, 0.5434], ["C", 0.5, 0.1667, 0.5434], ["C", 0.6667, 0.5, 0.5434], ["C", 0.8333, 0.8333, 0.5434], ["C", 0.6667, 1.0, 0.5434], ["C", 0.8333, 0.3333, 0.5434], ["C", 0.0, 0.6667, 0.5434], ["C", 0.0, 0.1667, 0.5434], ["Si", 0.1667, 0.5, 0.501], ["Si", 0.3333, 0.8333, 0.501], ["Si", 0.1667, 1.0, 0.501], ["Si", 0.3333, 0.3333, 0.501], ["Si", 0.5, 0.6667, 0.501], ["Si", 0.5, 0.1667, 0.501], ["Si", 0.6667, 0.5, 0.501], ["Si", 0.8333, 0.8333, 0.501], ["Si", 0.6667, 1.0, 0.501], ["Si", 0.8333, 0.3333, 0.501], ["Si", 0.0, 0.6667, 0.501], ["Si", 0.0, 0.1667, 0.501], ["C", 0.1667, 0.6667, 0.4868], ["C", 0.3333, 0.0, 0.4868], ["C", 0.1667, 0.1667, 0.4868], ["C", 0.3333, 0.5, 0.4868], ["C", 0.5, 0.8333, 0.4868], ["C", 0.5, 0.3333, 0.4868], ["C", 0.6667, 0.6667, 0.4868], ["C", 0.8333, 0.0, 0.4868], ["C", 0.6667, 0.1667, 0.4868], ["C", 0.8333, 0.5, 0.4868], ["C", 0.0, 0.8333, 0.4868], ["C", 0.0, 0.3333, 0.4868], ["Si", 0.1667, 0.6667, 0.4446], ["Si", 0.3333, 0.0, 0.4446], ["Si", 0.1667, 0.1667, 0.4446], ["Si", 0.3333, 0.5, 0.4446], ["Si", 0.5, 0.8333, 0.4446], ["Si", 0.5, 0.3333, 0.4446], ["Si", 0.6667, 0.6667, 0.4446], ["Si", 0.8333, 0.0, 0.4446], ["Si", 0.6667, 0.1667, 0.4446], ["Si", 0.8333, 0.5, 0.4446], ["Si", 0.0, 0.8333, 0.4446], ["Si", 0.0, 0.3333, 0.4446], ["C", 1.0, 0.5, 0.4306], ["C", 0.1667, 0.8333, 0.4306], ["C", 0.0, 0.0, 0.4306], ["C", 0.1667, 0.3333, 0.4306], ["C", 0.3333, 0.6667, 0.4306], ["C", 0.3333, 0.1667, 0.4306], ["C", 0.5, 0.5, 0.4306], ["C", 0.6667, 0.8333, 0.4306], ["C", 0.5, 1.0, 0.4306], ["C", 0.6667, 0.3333, 0.4306], ["C", 0.8333, 0.6667, 0.4306], ["C", 0.8333, 0.1667, 0.4306], ["Si", 1.0, 0.5, 0.3882], ["Si", 0.1667, 0.8333, 0.3882], ["Si", 0.0, 0.0, 0.3882], ["Si", 0.1667, 0.3333, 0.3882], ["Si", 0.3333, 0.6667, 0.3882], ["Si", 0.3333, 0.1667, 0.3882], ["Si", 0.5, 0.5, 0.3882], ["Si", 0.6667, 0.8333, 0.3882], ["Si", 0.5, 1.0, 0.3882], ["Si", 0.6667, 0.3333, 0.3882], ["Si", 0.8333, 0.6667, 0.3882], ["Si", 0.8333, 0.1667, 0.3882], ["C", 0.1667, 0.6667, 0.3741], ["C", 0.3333, 0.0, 0.3741], ["C", 0.1667, 0.1667, 0.3741], ["C", 0.3333, 0.5, 0.3741], ["C", 0.5, 0.8333, 0.3741], ["C", 0.5, 0.3333, 0.3741], ["C", 0.6667, 0.6667, 0.3741], ["C", 0.8333, 0.0, 0.3741], ["C", 0.6667, 0.1667, 0.3741], ["C", 0.8333, 0.5, 0.3741], ["C", 0.0, 0.8333, 0.3741], ["C", 0.0, 0.3333, 0.3741], ["H", 0.1667, 0.6667, 0.3501], ["H", 0.3333, 0.0, 0.3501], ["H", 0.1667, 0.1667, 0.3501], ["H", 0.3333, 0.5, 0.3501], ["H", 0.5, 0.8333, 0.3501], ["H", 0.5, 0.3333, 0.3501], ["H", 0.6667, 0.6667, 0.3501], ["H", 0.8333, 0.0, 0.3501], ["H", 0.6667, 0.1667, 0.3501], ["H", 0.8333, 0.5, 0.3501], ["H", 0.0, 0.8333, 0.3501], ["H", 0.0, 0.3333, 0.3501], ["Si", 0.9978, 0.5034, 0.9986], ["Si", 0.1655, 0.8374, 0.9998], ["Si", 0.0004, 0.0015, 0.0003], ["Si", 0.1738, 0.3432, 0.9979], ["Si", 0.3297, 0.6682, 0.0005], ["Si", 0.3305, 0.1659, 0.0021], ["Si", 0.5009, 0.4998, 0.0021], ["Si", 0.6622, 0.8294, 0.9982], ["Si", 0.4991, 0.0009, 0.0007], ["Si", 0.665, 0.3318, 0.0018], ["Si", 0.8323, 0.6651, 0.0002], ["Si", 0.8298, 0.1645, 0.9985], ["C", 0.1641, 0.6693, 0.0135], ["C", 0.3329, 0.9996, 0.0147], ["C", 0.1652, 0.1716, 0.014], ["C", 0.3352, 0.5043, 0.0147], ["C", 0.499, 0.8334, 0.0134], ["C", 0.4983, 0.3319, 0.0156], ["C", 0.6673, 0.6684, 0.0138], ["C", 0.8305, 0.9979, 0.0123], ["C", 0.6667, 0.1661, 0.0145], ["C", 0.8319, 0.4991, 0.0145], ["C", 0.9983, 0.8336, 0.0143], ["C", 0.0001, 0.3345, 0.0111], ["Si", 0.1658, 0.6673, 0.0561], ["Si", 0.3332, 0.9995, 0.0567], ["Si", 0.1663, 0.1683, 0.0563], ["Si", 0.3334, 0.5005, 0.0566], ["Si", 0.4999, 0.8331, 0.0561], ["Si", 0.4994, 0.3327, 0.0572], ["Si", 0.667, 0.6676, 0.0563], ["Si", 0.8326, 0.9992, 0.0557], ["Si", 0.6669, 0.1664, 0.0565], ["Si", 0.8334, 0.4998, 0.0565], ["Si", 0.9996, 0.833, 0.0563], ["Si", 1.0, 0.3333, 0.0552], ["C", 0.1667, 0.5, 0.0704], ["C", 0.3333, 0.8333, 0.0704], ["C", 0.1667, 1.0, 0.0704], ["C", 0.3333, 0.3333, 0.0704], ["C", 0.5, 0.6667, 0.0704], ["C", 0.5, 0.1667, 0.0704], ["C", 0.6667, 0.5, 0.0704], ["C", 0.8333, 0.8333, 0.0704], ["C", 0.6667, 1.0, 0.0704], ["C", 0.8333, 0.3333, 0.0704], ["C", 0.0, 0.6667, 0.0704], ["C", 0.0, 0.1667, 0.0704], ["Si", 0.1667, 0.5, 0.1128], ["Si", 0.3333, 0.8333, 0.1128], ["Si", 0.1667, 1.0, 0.1128], ["Si", 0.3333, 0.3333, 0.1128], ["Si", 0.5, 0.6667, 0.1128], ["Si", 0.5, 0.1667, 0.1128], ["Si", 0.6667, 0.5, 0.1128], ["Si", 0.8333, 0.8333, 0.1128], ["Si", 0.6667, 1.0, 0.1128], ["Si", 0.8333, 0.3333, 0.1128], ["Si", 0.0, 0.6667, 0.1128], ["Si", 0.0, 0.1667, 0.1128], ["C", 0.1667, 0.6667, 0.1269], ["C", 0.3333, 0.0, 0.1269], ["C", 0.1667, 0.1667, 0.1269], ["C", 0.3333, 0.5, 0.1269], ["C", 0.5, 0.8333, 0.1269], ["C", 0.5, 0.3333, 0.1269], ["C", 0.6667, 0.6667, 0.1269], ["C", 0.8333, 0.0, 0.1269], ["C", 0.6667, 0.1667, 0.1269], ["C", 0.8333, 0.5, 0.1269], ["C", 0.0, 0.8333, 0.1269], ["C", 0.0, 0.3333, 0.1269], ["Si", 0.1667, 0.6667, 0.1692], ["Si", 0.3333, 0.0, 0.1692], ["Si", 0.1667, 0.1667, 0.1692], ["Si", 0.3333, 0.5, 0.1692], ["Si", 0.5, 0.8333, 0.1692], ["Si", 0.5, 0.3333, 0.1692], ["Si", 0.6667, 0.6667, 0.1692], ["Si", 0.8333, 0.0, 0.1692], ["Si", 0.6667, 0.1667, 0.1692], ["Si", 0.8333, 0.5, 0.1692], ["Si", 0.0, 0.8333, 0.1692], ["Si", 0.0, 0.3333, 0.1692], ["C", 1.0, 0.5, 0.1831], ["C", 0.1667, 0.8333, 0.1831], ["C", 0.0, 0.0, 0.1831], ["C", 0.1667, 0.3333, 0.1831], ["C", 0.3333, 0.6667, 0.1831], ["C", 0.3333, 0.1667, 0.1831], ["C", 0.5, 0.5, 0.1831], ["C", 0.6667, 0.8333, 0.1831], ["C", 0.5, 1.0, 0.1831], ["C", 0.6667, 0.3333, 0.1831], ["C", 0.8333, 0.6667, 0.1831], ["C", 0.8333, 0.1667, 0.1831], ["Si", 1.0, 0.5, 0.2256], ["Si", 0.1667, 0.8333, 0.2256], ["Si", 0.0, 0.0, 0.2256], ["Si", 0.1667, 0.3333, 0.2256], ["Si", 0.3333, 0.6667, 0.2256], ["Si", 0.3333, 0.1667, 0.2256], ["Si", 0.5, 0.5, 0.2256], ["Si", 0.6667, 0.8333, 0.2256], ["Si", 0.5, 1.0, 0.2256], ["Si", 0.6667, 0.3333, 0.2256], ["Si", 0.8333, 0.6667, 0.2256], ["Si", 0.8333, 0.1667, 0.2256], ["C", 0.1667, 0.6667, 0.2397], ["C", 0.3333, 0.0, 0.2397], ["C", 0.1667, 0.1667, 0.2397], ["C", 0.3333, 0.5, 0.2397], ["C", 0.5, 0.8333, 0.2397], ["C", 0.5, 0.3333, 0.2397], ["C", 0.6667, 0.6667, 0.2397], ["C", 0.8333, 0.0, 0.2397], ["C", 0.6667, 0.1667, 0.2397], ["C", 0.8333, 0.5, 0.2397], ["C", 0.0, 0.8333, 0.2397], ["C", 0.0, 0.3333, 0.2397], ["H", 0.1667, 0.6667, 0.2636], ["H", 0.3333, 0.0, 0.2636], ["H", 0.1667, 0.1667, 0.2636], ["H", 0.3333, 0.5, 0.2636], ["H", 0.5, 0.8333, 0.2636], ["H", 0.5, 0.3333, 0.2636], ["H", 0.6667, 0.6667, 0.2636], ["H", 0.8333, 0.0, 0.2636], ["H", 0.6667, 0.1667, 0.2636], ["H", 0.8333, 0.5, 0.2636], ["H", 0.0, 0.8333, 0.2636], ["H", 0.0, 0.3333, 0.2636], ["O", 0.0485, 0.8972, 0.7092], ["Ti", 0.9572, 0.854, 0.8054], ["O", 0.8482, 0.3636, 0.7068], ["Ti", 0.4816, 0.657, 0.6772], ["O", 0.9213, 0.9616, 0.8833], ["Si", 0.4811, 0.9945, 0.6847], ["O", 0.7572, 0.614, 0.8611], ["O", 0.6546, 0.0771, 0.6923], ["O", 0.7878, 0.4351, 0.9111], ["O", 0.9958, 0.5195, 0.9622], ["O", 0.789, 0.5743, 0.7193], ["O", 0.2246, 0.4558, 0.8478], ["Ti", 0.3983, 0.8429, 0.7451], ["O", 0.0194, 0.5109, 0.8072], ["O", 0.3531, 0.1916, 0.6487], ["O", 0.2289, 0.8076, 0.8129], ["Ti", 0.329, 0.2261, 0.8437], ["Ti", 0.1235, 0.6816, 0.7826], ["O", 0.5037, 0.3072, 0.9094], ["O", 0.2098, 0.1746, 0.6951], ["O", 0.314, 0.662, 0.964], ["O", 0.5359, 0.5471, 0.7555], ["N", 0.3225, 0.1584, 0.9634], ["O", 0.5394, 0.8036, 0.761], ["O", 0.9617, 0.7125, 0.7853], ["O", 0.0432, 0.6421, 0.6994], ["O", 0.441, 0.5958, 0.9246], ["O", 0.2586, 0.6451, 0.7605], ["Si", 0.6456, 0.3016, 0.8963], ["O", 0.9485, 0.3179, 0.8641], ["O", 0.5078, 0.5325, 0.652], ["N", 0.0634, 0.0139, 0.7754], ["O", 0.3719, 0.5492, 0.7081], ["O", 0.3439, 0.1505, 0.7501], ["O", 0.3264, 0.0522, 0.849], ["Si", 0.3957, 0.5415, 0.8393], ["O", 0.4736, 0.6934, 0.8585], ["O", 0.5074, 0.4863, 0.9659], ["O", 0.1631, 0.8416, 0.6509], ["Ti", 0.6026, 0.1642, 0.83], ["O", 0.4806, 0.1676, 0.8021], ["Si", 0.1685, 0.0111, 0.9497], ["Ti", 0.0176, 0.7736, 0.6783], ["O", 0.181, 0.206, 0.8698], ["O", 0.65, 0.8046, 0.7015], ["O", 0.9662, 0.4553, 0.6497], ["O", 0.5756, 0.8707, 0.9107], ["Ti", 0.3273, 0.5115, 0.7492], ["O", 0.5057, 0.032, 0.7555], ["Ti", 0.1625, 0.9866, 0.7431], ["Ti", 0.9661, 0.3335, 0.8228], ["Ti", 0.1127, 0.361, 0.8832], ["O", 0.4948, 0.3518, 0.6991], ["O", 0.1665, 0.8652, 0.9629], ["Ti", 0.805, 0.4329, 0.786], ["O", 0.8267, 0.1533, 0.648], ["O", 0.8315, 0.6534, 0.9637], ["O", 0.6626, 0.8475, 0.6488], ["Si", 0.0699, 0.0918, 0.8954], ["O", 0.8034, 0.1436, 0.9619], ["N", 0.6322, 0.3117, 0.8585], ["N", 0.641, 0.3352, 0.7566], ["O", 0.2552, 0.2271, 0.8092], ["Si", 0.9136, 0.5254, 0.7201], ["N", 0.036, 0.8464, 0.8449], ["O", 0.4089, 0.844, 0.704], ["N", 0.4695, 0.4346, 0.8463], ["O", 0.1772, 0.5049, 0.9121], ["O", 0.6484, 0.3229, 0.9652], ["Ti", 0.8888, 0.7717, 0.8815], ["O", 0.3954, 0.0752, 0.6954], ["Si", 0.1303, 0.1969, 0.7839], ["O", 0.6723, 0.3185, 0.6502], ["O", 0.6474, 0.8232, 0.9607], ["Si", 0.2101, 0.8765, 0.8448], ["Si", 0.3687, 0.2051, 0.6845], ["O", 0.2847, 0.8147, 0.8698], ["Ti", 0.6049, 0.4507, 0.7309], ["N", 0.7759, 0.2674, 0.8077], ["Si", 0.281, 0.5315, 0.9406], ["Ti", 0.6477, 0.0415, 0.9376], ["Ti", 0.5949, 0.7022, 0.7828], ["Si", 0.4916, 0.1715, 0.7654], ["O", 0.0445, 0.2124, 0.9117], ["O", 0.2165, 0.8508, 0.753], ["O", 0.9575, 0.5179, 0.7544], ["Ti", 0.9055, 0.5834, 0.9356], ["O", 0.2075, 0.3825, 0.9616], ["O", 0.7265, 0.7253, 0.9114], ["O", 0.1376, 0.2934, 0.6514], ["O", 0.0152, 0.009, 0.6501], ["O", 0.1605, 0.0305, 0.9142], ["O", 0.9384, 0.1034, 0.6949], ["Si", 0.6019, 0.7399, 0.9268], ["Ti", 0.7499, 0.9717, 0.6827], ["O", 0.5055, 0.0022, 0.9636], ["O", 0.9903, 0.7244, 0.9078], ["Ti", 0.8155, 0.3033, 0.6688], ["O", 0.5737, 0.9937, 0.8473], ["N", 0.2049, 0.333, 0.7583], ["Ti", 0.4684, 0.8475, 0.8721], ["O", 0.6341, 0.1503, 0.908], ["O", 0.7041, 0.4911, 0.8098], ["O", 0.009, 0.21, 0.8041], ["O", 0.7643, 0.8023, 0.8031], ["O", 0.0235, 0.0057, 0.9639], ["Si", 0.6433, 0.4696, 0.8441], ["O", 0.8596, 0.6861, 0.6518], ["Ti", 0.4901, 0.3221, 0.9489], ["O", 0.4771, 0.9811, 0.6489], ["O", 0.4266, 0.5968, 0.8044], ["O", 0.3535, 0.6711, 0.6514], ["Si", 0.0765, 0.1504, 0.6733]]}, "definitions": "The barrier for holes is the channel's valence edge less the insulator's, and that for electrons is the insulator's conduction edge less the channel's. By our own rule, the glass's valence edge passes over one filled level for every 20 anions, which in oxides usually puts it 0.2 to 0.7 eV under the highest, and with nitrogen can put it further. Its conduction edge passes over up to as many empty levels that are spread over fewer than ten atoms.", "run_times": ["r²SCAN and HSE06 on the channel's crystal (8 atoms): 8 s on 16 vCPUs (Intel Xeon).", "melt, quench and vibrations of the glass with PET-MAD, 6 runs (110 atoms): 905 to 2,408 s each on 4 vCPUs (AMD EPYC, Intel Xeon).", "r²SCAN relaxation of the glass in the DFT code, 6 runs (110 atoms): 207 to 624 s each on 16 vCPUs (AMD EPYC, Intel Xeon).", "levels of the glass in the DFT code, once with HSE06 and twice with dielectric-dependent PBE0, 6 runs (110 atoms): 294 to 1,551 s each on 16 vCPUs (AMD EPYC, Intel Xeon).", "melt and quench of the insulator on the channel with PET-MAD, 10 runs (281 atoms): 583 to 1,686 s each on 16 vCPUs (AMD EPYC, Intel Xeon).", "r²SCAN relaxation of the stack in the DFT code, 10 runs (377 atoms): 145 to 398 s each on 16 vCPUs (AMD EPYC, Intel Xeon)."]}